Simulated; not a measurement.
{"material": "amorphous SiO₂/largely crystalline HfO₂ with an oxide layer of 75% Ba and 25% Ge", "family": "dipole layers between amorphous silica and largely crystalline hafnia", "design": {"dopant": "Ba", "codopant": "Ge", "share": 25}, "added_cations_1e14_per_cm2": {"Ba": 5.44, "Ge": 1.81}, "method": "Learned potentials made this structure. NEP89 quenched the two films, and PET-MAD relaxed them, and then, with every mass set to 25 u, melted the middle of the stack at 5000 K, held it at 3200 K for 4.5 ps, cooled it to 1400 K in 9 ps and then to 100 K, and relaxed it. r²SCAN at 500 eV (PAW, Γ point, dipole correction) then relaxed it for up to 12 steps, towards 0.12 eV/Å. Atoms tagged 0 stayed where the potentials put them, and those tagged 2 moved as one body. The undoped stacks' and crystalline oxides' values were calculated beforehand in the DFT code, with the same PAW files. A threshold shift is the vacuum step of a blank, which is the same stack with a layer of HfO₂, less this stack's.", "check_against_measurements": "This method missed its check: for six elements, differences between mean shifts were 0.32 V off, where 0.25 was allowed and predicting no change gives 0.44. That supports a large change's direction, and not its size. The other quantities are unchecked. No measured shift was compared for Ba. No measured shift was compared for Ge.", "limits": "There is no silicon channel, gate metal or fixed charge, and the layer was put at the interface by hand. The potentials have no explicit long-range electrostatics. PET-MAD's energies favour large dipoles more than r²SCAN's do, so it probably exaggerates differences between layers. The slab's free faces can set its gap. The melt's height is fixed by an assumed volume for each oxide, which the added thickness mostly repeats.", "note": "This is one small glass. Its step scatters from glass to glass by 0.6 to 1.2 V, depending on the layer, so only the mean of many is a prediction. A state's shares are as the DFT code divides it among the atoms, and another division would give other shares.", "zero_of_the_shifts": "The blank only adds HfO₂ to HfO₂, which should shift nothing, yet its vacuum step lies 0.26 ± 0.05 V from that of the stack with no layer, for an unknown cause. So the zero of these shifts is unsure by about that much, and those from the blank were mostly more negative than the measured ones.", "threshold_shift_of_all_cells_V": {"mean": -1.152, "standard_error": 0.093, "cells": 126, "mean_from_the_stack_with_no_layer": -0.889}, "r2SCAN": {"vacuum_step_hafnia_less_silica_eV": -0.518, "slab_gap_eV": 4.149, "highest_filled_state_shares": {"O": 0.95, "Si": 0.0, "Hf": 0.04, "Ba": 0.01, "Ge": 0.0}, "lowest_empty_state_shares": {"O": 0.39, "Si": 0.0, "Hf": 0.6, "Ba": 0.0, "Ge": 0.0}, "threshold_shift_V": -0.976, "largest_force_left_eV_per_angstrom": 0.073, "dopants": {"Ba": {"effective_coordination_number": 5.76, "oxygen_bond_angstrom": 2.751, "share_of_its_oxygens_on_Si": 0.5, "share_of_its_oxygens_on_Hf": 0.62}, "Ge": {"effective_coordination_number": 3.9, "oxygen_bond_angstrom": 1.767, "share_of_its_oxygens_on_Si": 0.0, "share_of_its_oxygens_on_Hf": 0.75}}, "Si_O_Si_bridges": 43, "oxygens_on_one_Si": 10, "O_O_bonds": 0}, "HSE06_on_that_structure": {"vacuum_step_hafnia_less_silica_eV": -0.636, "slab_gap_eV": 5.141}, "structure_from_the_learned_potentials": {"cell_angstrom": [10.5, 10.5, 30.0], "elements": "O Si Si O O Si Si O O Si O O Si O O O O O Si O O O O O O O O O Si O O Si O O O Si Si O O O Si O O O Si O O Si O O Si Si Si O Si O O O O Si O O Si Si Si O Si Si O O O O Hf Hf O Hf Hf O O O Hf Hf O O O O O O O O O O Hf O O O Hf Hf Hf O O O O O O Hf O Hf O O O O O O O O O Hf Hf Hf O O O Hf O O O Hf O O Hf Hf Hf O O Hf O O Hf O O Hf O Hf O O O Ba Ba O O Ba O Ba O O O Ba Ge Ge O Ba", "tags": "100010111110100100110000101010101110111100001000010111000110101000100110121112112212122212122221121221112221121211222221211111121211212222111122111111111111111111", "positions_angstrom": [[1.141, 8.803, 10.242], [2.773, 7.508, 6.344], [5.548, 6.995, 7.148], [3.584, 1.217, 8.089], [2.365, 0.755, 10.488], [3.217, 6.475, 8.854], [0.061, 4.803, 10.818], [10.001, 0.057, 10.246], [4.623, 10.113, 10.16], [4.592, 9.207, 11.546], [8.424, 2.499, 9.369], [2.497, 7.604, 7.943], [1.686, 9.965, 11.266], [8.548, 8.969, 6.186], [0.393, 4.509, 6.922], [1.277, 7.538, 13.796], [6.854, 7.806, 7.66], [10.115, 5.268, 9.285], [3.777, 0.966, 9.671], [5.003, 7.595, 11.569], [9.142, 8.653, 8.756], [6.147, 5.694, 6.386], [2.276, 0.732, 5.956], [8.913, 0.657, 7.723], [9.109, 4.228, 11.383], [10.33, 0.14, 5.578], [0.971, 10.32, 12.666], [8.212, 4.478, 7.63], [4.752, 10.187, 14.274], [4.796, 1.503, 5.806], [0.31, 6.147, 11.813], [2.027, 4.667, 6.876], [2.887, 6.811, 10.356], [8.488, 9.638, 12.392], [4.434, 2.389, 10.189], [0.05, 9.358, 9.176], [5.345, 3.732, 9.891], [3.0, 9.166, 11.965], [5.368, 9.983, 12.735], [3.015, 5.912, 12.673], [6.69, 4.342, 7.087], [7.545, 0.778, 5.462], [4.416, 7.71, 6.192], [2.776, 3.269, 6.466], [8.641, 0.163, 11.219], [5.593, 3.934, 8.229], [2.401, 5.958, 5.908], [9.656, 5.201, 7.738], [9.346, 6.672, 7.127], [8.482, 1.72, 11.86], [8.824, 0.057, 6.191], [3.98, 6.308, 11.42], [1.41, 6.138, 13.022], [1.285, 3.855, 11.076], [1.202, 10.078, 6.284], [2.55, 5.073, 8.364], [4.798, 6.534, 8.508], [1.016, 4.905, 14.061], [4.625, 4.949, 10.76], [6.364, 1.635, 6.219], [6.652, 3.517, 10.819], [6.475, 1.238, 7.802], [8.194, 3.015, 10.89], [3.366, 1.736, 6.573], [7.773, 1.135, 8.785], [0.888, 9.844, 7.874], [0.258, 4.605, 15.508], [8.456, 7.984, 7.452], [6.737, 3.186, 5.974], [9.433, 3.628, 15.605], [7.458, 0.172, 10.041], [1.851, 8.677, 5.69], [5.05, 2.969, 20.497], [4.569, 2.2, 24.112], [4.002, 8.772, 14.697], [1.45, 2.795, 20.423], [0.924, 5.812, 20.339], [2.818, 1.052, 24.536], [7.072, 6.138, 15.259], [8.809, 1.257, 17.943], [2.816, 10.118, 23.008], [6.321, 10.116, 23.007], [3.289, 2.073, 20.412], [4.568, 3.453, 22.53], [4.714, 4.003, 18.907], [6.321, 8.743, 24.477], [9.819, 8.742, 24.488], [8.08, 8.705, 22.525], [4.856, 5.914, 16.885], [2.816, 6.304, 24.537], [0.378, 9.55, 18.347], [4.569, 0.728, 22.721], [9.816, 4.862, 23.013], [8.068, 5.981, 22.717], [6.32, 1.051, 24.535], [9.668, 10.008, 20.884], [8.026, 8.158, 20.524], [4.568, 7.451, 24.109], [4.7, 9.022, 20.152], [1.06, 8.705, 22.525], [8.071, 3.455, 22.528], [9.957, 7.416, 20.489], [6.238, 7.327, 20.419], [6.519, 9.918, 20.913], [1.068, 0.732, 22.72], [2.815, 4.864, 23.015], [4.567, 5.978, 22.722], [0.885, 8.974, 20.148], [6.386, 4.633, 20.802], [6.32, 3.493, 24.483], [2.772, 9.634, 20.78], [8.071, 0.732, 22.716], [6.719, 3.782, 16.323], [7.324, 6.223, 18.174], [1.067, 3.454, 22.533], [2.814, 8.744, 24.476], [6.318, 6.303, 24.535], [8.071, 2.198, 24.11], [6.318, 4.865, 23.012], [2.111, 9.404, 14.122], [4.57, 8.703, 22.525], [6.868, 2.096, 20.1], [8.822, 3.973, 18.349], [8.283, 3.69, 20.278], [9.004, 9.44, 15.875], [4.861, 10.202, 18.623], [9.704, 4.892, 20.99], [8.07, 7.451, 24.108], [10.053, 5.992, 16.047], [9.814, 3.491, 24.486], [8.294, 0.61, 19.719], [10.386, 2.627, 17.693], [1.065, 7.452, 24.109], [2.54, 4.729, 20.968], [9.815, 6.299, 24.537], [9.819, 10.113, 23.01], [9.818, 1.048, 24.538], [1.066, 5.979, 22.721], [5.54, 5.899, 18.987], [9.667, 2.208, 20.347], [1.37, 9.297, 15.913], [8.199, 5.102, 16.732], [2.818, 3.493, 24.488], [1.068, 2.198, 24.115], [8.011, 9.254, 18.909], [1.744, 7.298, 19.385], [1.282, 3.886, 16.508], [8.163, 1.4, 14.918], [2.998, 3.031, 12.834], [0.89, 4.236, 19.111], [4.612, 4.282, 14.413], [6.428, 8.684, 16.948], [0.23, 1.197, 16.222], [2.464, 6.913, 16.949], [5.86, 0.191, 15.286], [3.395, 0.627, 14.173], [1.298, 1.714, 18.734], [3.574, 1.531, 17.445], [10.421, 10.028, 16.722], [5.626, 4.997, 15.57], [4.338, 7.49, 18.849], [8.9, 7.692, 13.84]]}, "structure_after_r2SCAN": {"cell_angstrom": [10.5, 10.5, 30.0], "elements": "O Si Si O O Si Si O O Si O O Si O O O O O Si O O O O O O O O O Si O O Si O O O Si Si O O O Si O O O Si O O Si O O Si Si Si O Si O O O O Si O O Si Si Si O Si Si O O O O Hf Hf O Hf Hf O O O Hf Hf O O O O O O O O O O Hf O O O Hf Hf Hf O O O O O O Hf O Hf O O O O O O O O O Hf Hf Hf O O O Hf O O O Hf O O Hf Hf Hf O O Hf O O Hf O O Hf O Hf O O O Ba Ba O O Ba O Ba O O O Ba Ge Ge O Ba", "tags": "100010111110100100110000101010101110111100001000010111000110101000100110121112112212122212122221121221112221121211222221211111121211212222111122111111111111111111", "positions_angstrom": [[1.144, 8.782, 10.219], [2.773, 7.508, 6.344], [5.548, 6.995, 7.148], [3.584, 1.217, 8.089], [2.423, 0.724, 10.467], [3.217, 6.475, 8.854], [0.122, 4.762, 10.773], [10.005, 0.067, 10.206], [4.663, 10.058, 10.039], [4.665, 9.163, 11.43], [8.438, 2.494, 9.352], [2.497, 7.604, 7.943], [1.763, 9.917, 11.227], [8.548, 8.969, 6.186], [0.393, 4.509, 6.922], [1.38, 7.477, 13.705], [6.854, 7.806, 7.66], [10.115, 5.268, 9.285], [3.828, 0.937, 9.648], [5.097, 7.562, 11.46], [9.142, 8.653, 8.756], [6.147, 5.694, 6.386], [2.276, 0.732, 5.956], [8.913, 0.657, 7.723], [9.184, 4.194, 11.378], [10.33, 0.14, 5.578], [1.04, 10.266, 12.614], [8.212, 4.478, 7.63], [4.845, 10.124, 14.134], [4.796, 1.503, 5.806], [0.408, 6.115, 11.726], [2.027, 4.667, 6.876], [2.926, 6.797, 10.361], [8.514, 9.62, 12.345], [4.515, 2.334, 10.183], [0.05, 9.358, 9.176], [5.391, 3.7, 9.885], [3.081, 9.113, 11.867], [5.44, 9.978, 12.584], [3.131, 5.875, 12.632], [6.69, 4.342, 7.087], [7.545, 0.778, 5.462], [4.416, 7.71, 6.192], [2.776, 3.269, 6.466], [8.657, 0.152, 11.185], [5.593, 3.934, 8.229], [2.401, 5.958, 5.908], [9.656, 5.201, 7.738], [9.346, 6.672, 7.127], [8.512, 1.702, 11.823], [8.824, 0.057, 6.191], [4.068, 6.276, 11.376], [1.527, 6.094, 12.918], [1.348, 3.81, 10.964], [1.202, 10.078, 6.284], [2.55, 5.073, 8.364], [4.798, 6.534, 8.508], [1.161, 4.8, 13.867], [4.656, 4.923, 10.686], [6.364, 1.635, 6.219], [6.705, 3.534, 10.811], [6.475, 1.238, 7.802], [8.237, 3.01, 10.878], [3.366, 1.736, 6.573], [7.773, 1.135, 8.785], [0.888, 9.844, 7.874], [0.427, 4.393, 15.293], [8.456, 7.984, 7.452], [6.737, 3.186, 5.974], [9.592, 3.451, 15.316], [7.457, 0.165, 10.026], [1.851, 8.677, 5.69], [5.144, 2.735, 20.124], [4.654, 1.966, 23.743], [4.111, 8.69, 14.51], [1.556, 2.572, 20.078], [0.997, 5.578, 19.962], [2.903, 0.818, 24.167], [7.28, 6.008, 14.957], [8.921, 0.976, 17.568], [2.901, 9.883, 22.64], [6.406, 9.882, 22.638], [3.39, 1.844, 20.056], [4.653, 3.219, 22.161], [4.809, 3.769, 18.537], [6.406, 8.509, 24.108], [9.904, 8.508, 24.119], [8.164, 8.471, 22.156], [5.043, 5.723, 16.528], [2.901, 6.07, 24.168], [0.372, 9.388, 18.12], [4.654, 0.494, 22.352], [9.901, 4.628, 22.644], [8.153, 5.747, 22.348], [6.404, 0.817, 24.166], [9.721, 9.755, 20.542], [8.115, 7.903, 20.163], [4.653, 7.216, 23.74], [4.79, 8.761, 19.814], [1.145, 8.47, 22.156], [8.156, 3.221, 22.159], [10.043, 7.167, 20.152], [6.318, 7.09, 20.096], [6.621, 9.689, 20.543], [1.152, 0.498, 22.351], [2.9, 4.63, 22.646], [4.652, 5.744, 22.353], [0.968, 8.732, 19.844], [6.47, 4.395, 20.437], [6.405, 3.258, 24.114], [2.864, 9.396, 20.429], [8.155, 0.497, 22.348], [6.9, 3.62, 15.944], [7.474, 6.006, 17.906], [1.152, 3.219, 22.164], [2.899, 8.51, 24.108], [6.403, 6.069, 24.167], [8.155, 1.964, 23.742], [6.403, 4.631, 22.643], [2.2, 9.349, 14.051], [4.654, 8.469, 22.156], [6.954, 1.86, 19.714], [8.902, 3.713, 18.001], [8.366, 3.441, 19.928], [9.161, 9.196, 15.581], [4.939, 9.921, 18.28], [9.794, 4.638, 20.621], [8.155, 7.216, 23.739], [10.264, 5.769, 15.898], [9.899, 3.256, 24.118], [8.367, 0.347, 19.362], [10.482, 2.385, 17.394], [1.15, 7.217, 23.741], [2.618, 4.493, 20.591], [9.9, 6.065, 24.168], [9.904, 9.878, 22.642], [9.903, 0.813, 24.169], [1.151, 5.745, 22.352], [5.654, 5.662, 18.652], [9.741, 1.961, 19.945], [1.556, 9.139, 15.847], [8.364, 4.929, 16.446], [2.903, 3.259, 24.119], [1.152, 1.964, 23.746], [8.078, 9.0, 18.548], [1.805, 7.08, 19.02], [1.476, 3.58, 16.181], [8.262, 1.219, 14.702], [3.022, 2.95, 12.768], [0.962, 3.992, 18.742], [4.888, 4.215, 13.955], [6.52, 8.442, 16.614], [0.352, 0.983, 15.884], [2.629, 6.705, 16.639], [5.95, 0.092, 15.155], [3.489, 0.566, 14.094], [1.397, 1.47, 18.416], [3.642, 1.28, 17.138], [10.497, 9.853, 16.489], [5.841, 4.855, 15.203], [4.414, 7.218, 18.532], [9.034, 7.534, 13.608]]}, "run_times": ["melt and quench of 2 cells with the learned potential PET-MAD, 64 runs (162 atoms): 2,371 to 5,927 s each on 4 vCPUs (AMD EPYC, Intel Xeon).", "r²SCAN relaxation, 126 runs (162 atoms): 121 to 983 s each on 16 vCPUs (AMD EPYC, Intel Xeon).", "HSE06 single point, 4 runs (162 atoms): 377 to 1,024 s each on 16 vCPUs (AMD EPYC, Intel Xeon).", "r²SCAN relaxation (162 atoms): 635 s on 16 vCPUs (AMD EPYC)."]}